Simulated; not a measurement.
{"formula": "CoMn3(PO4)4", "space_group": "Pm", "property": "refractive index and optical absorption", "method": {"name": "r²SCAN+U by independent particles, moved to HSE06's gap, without excitons, local fields, phonons or spin–orbit coupling", "program": "dft", "known_error": "We have no test on magnets, and in our tests on 54 other crystals with direct gaps over 1.2 eV, it missed the refractive index measured below the gap by 3% on average."}, "notes": ["The onsets share the error of HSE06's gap. In our tests on 44 magnetic insulators of 3d metals, HSE06 missed the measured gap, mostly an edge of absorption, by 0.7 eV on average, and was usually too wide.", "Coordinates of k are in the reciprocal axes of the conventional cell.", "The remaining notes are on the crystal's structure and ground state.", "In our tests on oxides, the gap in r²SCAN with a U missed measured ones by 0.5 eV on average, and was about as often too wide as too narrow.", "r²SCAN+U can choose the wrong magnetic order, or give one to a crystal that really has none."], "caution": "Some of these results are doubtful; see the notes after them.", "structure": {"cell": {"a": 4.783, "b": 5.9, "c": 9.66, "beta": 90.1}, "sites": [["Co", "1a", 0.0313, 0, -0.003], ["Mn", "1a", 0.3905, 0, 0.4886], ["Mn", "1b", 0.552, 0.5, 0.0551], ["Mn", "1b", 0.8921, 0.5, 0.5596], ["P", "1a", 0.5784, 0, 0.1797], ["P", "1a", 0.8696, 0, 0.6779], ["P", "1b", 0.0849, 0.5, 0.8713], ["P", "1b", 0.37, 0.5, 0.3691], ["O", "1a", 0.1844, 0, 0.6519], ["O", "1a", 0.2645, 0, 0.1542], ["O", "1a", 0.6322, 0, 0.3354], ["O", "1a", 0.8237, 0, 0.8345], ["O", "1b", 0.129, 0.5, 0.7142], ["O", "1b", 0.322, 0.5, 0.2127], ["O", "1b", 0.6852, 0.5, 0.3954], ["O", "1b", 0.7678, 0.5, 0.8953], ["O", "2c", 0.2321, 0.295, 0.9401], ["O", "2c", 0.222, 0.2964, 0.4388], ["O", "2c", 0.73, 0.2029, 0.1091], ["O", "2c", 0.7216, 0.2039, 0.6088]], "relaxed_in": "r²SCAN+U (U = 2.3 eV on Co and 1.7 eV on Mn)", "starting_structure": "a calculated one from the Materials Project"}, "values": {"refractive_index_at_long_wavelengths": 1.94, "electronic_permittivity": 3.74, "refractive_index_at_589_nm": 2.08, "refractive_index_at_589_nm_by_polarisation": {"at 27° from a": 2.02, "along b": 2.1, "at 27° from c": 2.12}, "birefringence_at_long_wavelengths": 0.095, "birefringence_at_589_nm": 0.102, "abbe_number": null, "onset_of_direct_absorption_at_1_per_μm_eV": 2.31, "onset_above_band_gap_eV": 0.15, "onset_of_direct_absorption_at_10_per_μm_eV": 2.81, "direct_absorption_at_589_nm_per_μm": 0, "efficiency_of_an_ideal_solar_cell_0.5_μm_thick_by_direct_absorption_percent": 14.4}, "ground_state": {"method": "r²SCAN+U", "program": "dft", "energy_above_hull_meV_per_atom": 27, "magnetic_order": "ferrimagnetic", "kind_of_order_is_decided_in_this_method": false}, "notes_on_the_results": {"notes": ["Every transition is moved up by 1.39 eV, which makes the least direct gap 2.30 eV, as in HSE06. The band gap in HSE06 is 2.17 eV, and without phonons nothing is absorbed between the two.", "The transition across r²SCAN+U's least direct gap, at the zone-boundary point k = (0.5, 0, 0), is weak: its Kane energy 2|p|²/m is 0.05 eV, as a mean over polarisations. No transition at that point up to 3.0 eV higher has a mean Kane energy of 1 eV.", "Some polarisation reaches 1 per μm at 2.30 eV, and at 2.87 eV all of them do, a spread of 0.57 eV. The first polarisation lies nearly perpendicular to the bc plane and the last at 40° from c, 53° apart.", "Up to 9 eV, the mean ε₂, smoothed by 0.1 eV, has peaks of 1.6 at 3.1 eV, 2.3 at 4.1 eV and 2.1 at 6.7 eV.", "The mean index rises by 0.2031 from 656 to 486 nm, for an Abbe number of 5.3, which doesn't count, since the crystal absorbs at or near those wavelengths.", "Sunlight (AM1.5G) offers 11.2 mA/cm² above the band gap of 2.17 eV, of which a film 500 nm thick on a mirror, with no reflection at its front, absorbs 8.4 by direct transitions. With only the radiative loss of a perfect absorber with that gap, a film's efficiency would be 14.4%. That is as uncertain as the absorption near the edge.", "The shift exceeds the gap that it corrects, so the strength of the absorption near the edge is uncertain. Where that absorption is strong, the index is uncertain too, even at long wavelengths. In a magnet one shift for all transitions is crude, and those within an ion's own shell, which colour many such crystals, are missing."]}, "run_times": {"this_property": ["HSE06 single point with band energies (24 atoms, 30 k-points, bands at 6 k-points, spin-polarised): 89 s on 16 vCPUs (AMD EPYC).", "r²SCAN+U single point with independent-particle optics (24 atoms, 128 k-points, 173 bands, k·p interpolation between the k-points, spin-polarised): 1.7 min on 16 vCPUs (AMD EPYC).", "r²SCAN+U single point with independent-particle optics (24 atoms, 128 k-points, 1 k-point for the optics, 50 empty bands, spin-polarised): 89 s on 16 vCPUs (AMD EPYC).", "Together these used 75 vCPU-minutes."]}}